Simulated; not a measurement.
{"property": "core-level binding energies and their shifts (XPS)", "surface": "bare Co(0001)", "species": "SiH2I2 (diiodosilane), adsorbed whole. 2 of its I are each bonded to 2 Co of the surface.", "structure_from": "r²SCAN+rVV10 in our DFT code relaxed it, after a search with a learned potential. It's the lowest structure found in which the adsorbate stays whole, but the search also met a lower product of a reaction. In that functional it lies at -1.15 eV from the clean slab and the free adsorbate.", "series": ["Core levels after adsorption of the disubstituted silanes, SiH2X2, on bare Co(0001), changing the group X", "Core levels after adsorption of SiH2I2 on the close-packed faces of bare metals, changing the metal", "Core levels after adsorption of SiH2I2 on the metals, nitrides and oxides that meet in selective deposition, changing the surface"], "slab": "The slab was cut from the bulk crystal, with 4 atomic layers. The lowest 2 are held at the bulk's places. Here its cell has 64 Co, Si, 2 H and 2 I in all, on 0.84 nm², which makes 1.19 of the added species per nm².", "definition": "A binding energy is the energy that takes one electron out of that atom's core shell, with the other electrons relaxed and the nuclei held, as in the main line of an X-ray photoelectron spectrum (XPS). It counts from the Fermi level. For a shift from a gas, the clean face's work function is added. A shift is this line less the other, so that a positive one is a higher binding energy. Its initial-state part is the change in the depth of the shell's Kohn–Sham level without a hole, and its final-state part is the rest, which is negative where the hole is better screened. Satellites, multiplets and vibrations are left out.", "method": "Plane-wave PAW DFT in VASP 6.6.1, in r²SCAN, RPBE and PBEsol, all on that one structure, with a cutoff of 450 eV, real-space projectors, Gaussian smearing of 0.15 eV, a shifted 3×3 mesh, and the Coulomb kernel cut off across the vacuum. The PAW files are Co, Si_GW, H and I. Each energy is the difference of two self-consistent total energies, with and without the hole (ΔSCF). The hole is spherical and has no spin, and the rest of the core is frozen. The runs are spin-polarised, with a free moment. The electron goes to the Fermi level. Our own classical correction, for a charge and its mirror image with the calculated dipole, takes out the repulsion of the hole's periodic images. Charges are Bader's, from critic2, and count the hole's own. They're only a rough guide to a shift, since a hole makes its atom's basin swell, and the border between two atoms of one element moves easily. So a species' gain of Bader electrons overstates what the hole draws from the slab, most of all where its atom is bonded to the surface. A bond here is a distance within about 0.4 Å of the sum of two covalent radii.", "scale": "The calculation gives only differences, so each functional is made to match one measured line of each element, which no shift depends on: Si 2p3/2 at 107.1 eV in SiH4 gas (our estimate from the 107.3 eV that Ozaki et al., 2016 give for Si 2p, which we take for the doublet's centre); I 3d5/2 at 627.56 eV in HI gas (as given by Beach, 1985); Co 2p3/2 at 778.06 eV from the Fermi level in CoTe₂ (as given by Shelke et al., 2025).", "known_errors": "Our lab check was on faces of metals, clean and with atoms or small molecules. r²SCAN missed 19 measured shifts of the substrate's own top atoms by 0.07 eV on average, or 20% of their mean size (RPBE by 0.06 eV and PBEsol by 0.06 eV), and by 0.1 at most, and had the right sign in 15 of the 15 of 0.2 eV or more. It missed 34 binding energies by 0.20 eV on average, or 0.05% (RPBE by 0.26 eV and PBEsol by 0.27 eV), and by 0.7 at most. In a change of those from one species or surface to another it missed by 0.29 eV, or 23% of the changes' mean size. That met our own marks. It had no case like this one, with such a species on this sort of substrate, so these values' errors may be larger. The scale of Co is set in a metallic crystal, and carries over to other materials less well. On such scales r²SCAN's binding energies of gases were off from measurements by -0.1 to +0.1 eV for Sn, -1.2 to -0.3 eV for Ti, -1.1 to -0.3 eV for Cr, +0.3 to +0.4 eV for Fe and +0.2 to +0.9 eV for Co (at most 0.3%), and no other element was tested. A distance between such a line and another element's has that error too, and shifts between like compounds should be surer. On the molecules by which we chose the PAW files, r²SCAN's shifts differed on average from those of all-electron PySCF, whose whole core relaxes, by 0.18 eV for Si (7%; 6 molecules; 0.11 eV in the final-state part alone), 0.05 eV for I (1%; 3 molecules; 0.32 eV in the final-state part alone) and 0.04 eV for Co (5%; 2 molecules; 0.17 eV in the final-state part alone). In tests on Al, Cu or Ru, a line moved by 0.02 eV on average and 0.07 at most with the holes twice as far apart, at the same coverage (6 holes, in PBEsol); by 0.01 eV on average and 0.02 at most with a finer k-mesh (6 holes, in PBEsol); by 0.04 eV on average and 0.14 at most with a cutoff of 600 eV and exact projectors (6 holes, in r²SCAN). At the top of a tall species the holes' distance moved one by 0.11 eV. No thicker slab of a metal was tested. No shift of a surface species from a free molecule was checked against measurements, and such a one also has the error of the face's vacuum level. The lines are for this coverage, and include the field of the species in the other cells. In three PBEsol tests outside metals, a quarter of the coverage moved a line by 0.14 to 0.37 eV, or 14 to 27% of the species' change to the vacuum level. A line also depends on its structure: bonds 0.02 Å shorter moved one molecule's Hf 4f by 0.22 eV.", "substrate": {"about": "Its own lines are of a hole in a supercell of 36 atoms of the bulk crystal, at the slab's calculated lattice. The scales' crystals have lattices of their own, so even a pure metal's line can differ a little from the one that sets its scale.", "binding_energy_eV": {"Co 2p3/2": {"r²SCAN": 778.42, "RPBE": 778.29, "PBEsol": 778.35}}, "clean_face's_work_function_eV": {"r²SCAN": 5.01, "RPBE": 4.78, "PBEsol": 5.1}, "work_function_with_the_species_in_r²SCAN_eV": 3.6}, "lines": [{"line": "Si 2p3/2", "atom": "Si1", "which_is": "Si in SiH2I2, bonded to 2 H and 2 I", "atoms_like_it_with_itself": 1, "bond_lengths_ang": {"H": [1.48, 1.48], "I": [2.53, 2.53]}, "height_over_the_clean_face's_outermost_heavy_atom_ang": 3.6, "binding_energy_eV": {"r²SCAN": 100.69, "RPBE": 100.61, "PBEsol": 100.66}, "shifts": [{"from": "free SiH2I2's Si bonded to 2 H and 2 I", "eV": {"r²SCAN": -2.32, "RPBE": -2.46, "PBEsol": -2.21}, "initial-state_part_in_r²SCAN_eV": 1.07, "final-state_part_in_r²SCAN_eV": -3.39}], "in_r²SCAN": {"bader_charge_without_and_with_the_hole_e": [1.99, 0.71], "species'_gain_of_bader_electrons_with_the_hole": 1.1, "correction_for_the_hole's_images_already_included_eV": 0.0}}, {"line": "I 3d5/2", "atom": "I2", "which_is": "I in SiH2I2, bonded to Si, and to 2 Co of the surface", "atoms_like_it_with_itself": 2, "bond_lengths_ang": {"Si": [2.53], "surface Co": [2.68, 2.79]}, "height_over_the_clean_face's_outermost_heavy_atom_ang": 2.5, "binding_energy_eV": {"r²SCAN": 620.74, "RPBE": 620.64, "PBEsol": 620.6}, "shifts": [{"from": "free SiH2I2's I bonded to Si", "eV": {"r²SCAN": -0.89, "RPBE": -1.17, "PBEsol": -0.94}, "initial-state_part_in_r²SCAN_eV": 2.1, "final-state_part_in_r²SCAN_eV": -2.99}], "in_r²SCAN": {"bader_charge_without_and_with_the_hole_e": [-0.38, -0.05], "species'_gain_of_bader_electrons_with_the_hole": 0.84, "correction_for_the_hole's_images_already_included_eV": 0.0}}, {"line": "Co 2p3/2", "atom": "Co3", "which_is": "surface Co bonded to 9 Co, and to I of the species", "atoms_like_it_with_itself": 4, "bond_lengths_ang": {"Co": "2.44 to 2.49", "species I": [2.69]}, "height_over_the_clean_face's_outermost_heavy_atom_ang": 0.1, "doubt": "The atom has a moment, so its measured line is split by the hole's spin, and this is only about the mean of those parts.", "binding_energy_eV": {"r²SCAN": 778.27, "RPBE": 778.11, "PBEsol": 778.16}, "shifts": [{"from": "the substrate's own line", "eV": {"r²SCAN": -0.14, "RPBE": -0.19, "PBEsol": -0.19}, "initial-state_part_in_r²SCAN_eV": -0.2, "final-state_part_in_r²SCAN_eV": 0.06}], "in_r²SCAN": {"bader_charge_without_and_with_the_hole_e": [-0.01, -0.09], "moment_without_and_with_the_hole_muB": [1.76, 0.46], "correction_for_the_hole's_images_already_included_eV": 0.0}}], "agreement_of_the_functionals": {"shifts_whose_sign_they_agree_on": 3, "shifts_whose_sign_they_disagree_on": 0, "their_mean_span": "0.19 eV, or 17% of the shifts' mean size"}, "clean_face's_top_atoms'_binding_energies_in_r²SCAN_eV": ["Co bonded to 9 Co, 0.0 Å deep: 778.28", "Co bonded to 12 Co, 1.9 Å deep: 778.47"], "structure": {"about": "In Å, with z along the outward normal. The atoms with lines are numbered, and the rest of the species and the slab's nearest atoms follow.", "cell_ang": [[9.853, 0.0, 0.0], [-4.927, 8.533, 0.0], [0.0, 0.0, 22.0]], "atoms": ["Si1 0.00 0.00 0.00", "I2 2.04 1.04 -1.08", "Co3 -2.48 -0.03 -3.50", "H 0.00 0.32 1.45", "H 0.00 -1.45 -0.28", "I -2.03 1.05 -1.09", "Co -2.47 -1.43 -5.50", "Co -1.25 0.70 -5.48", "Co -3.70 0.69 -5.50", "Co -4.93 -0.02 -3.60", "Co -3.70 -2.16 -3.59", "Co -1.23 -2.16 -3.60", "Co 0.00 -0.04 -3.62", "Co -3.72 2.13 -3.60", "Co -1.24 2.13 -3.52", "Co 2.47 -0.03 -3.50", "Co 1.24 2.13 -3.52", "Co -6.14 2.13 -3.60", "Co -4.94 -1.44 -5.52", "Co -2.47 2.83 -5.50", "Co -0.01 -1.44 -5.53"]}, "run_times": ["the ground state of a slab in VASP, in PBEsol and then RPBE and then r²SCAN (69 atoms): 5,398 s on 16 vCPUs (AMD EPYC).", "a core hole of a slab in VASP, in PBEsol and then RPBE and then r²SCAN, 3 runs (69 atoms): 5,616 to 6,731 s each on 16 vCPUs (AMD EPYC, Intel Xeon)."]}